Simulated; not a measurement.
{"formula": "P2Se5", "space_group": "P2_1/c", "property": "the gap and the moments in a hybrid functional", "method": {"name": "a hybrid functional, starting from the crystal as relaxed in r²SCAN+rVV10", "program": "dft", "settings": {"hybrid": "B3LYP"}, "run_in": "B3LYP", "as_run": ["The DFT code calculated the crystal as relaxed in r²SCAN+rVV10, with no atom moved, in B3LYP, which has 20% exact exchange at every range, with parameters fitted to molecules."], "in_general": "Bands and any moments are made self-consistent in the hybrid from the ground state's magnetic order, with atoms held and without spin–orbit coupling. The less a crystal screens, the more exact exchange it needs. In our tests against 125 nonmagnetic solids' measured gaps, HSE06 was mostly nearer where PBE0 gave under 5 eV, which averaged 0.5 too wide. PBE0 was nearer above. Beyond 6.5 eV both fell short. The DFT code gives the levels and the moments, and our own scripts find the band edges among them."}, "notes": ["The DFT code calculated the crystal as relaxed in r²SCAN+rVV10, with no atom moved, in B3LYP, which has 20% exact exchange at every range, with parameters fitted to molecules."], "values": {"band_gap_by_B3LYP_in_eV": 2.38}, "structure": {"cell": {"a": 6.954, "b": 20.427, "c": 5.768, "beta": 113.88}, "sites": [["P", "4e", 0.2228, 0.0475, 0.2989], ["P", "4e", 0.2289, 0.1661, 0.7131], ["Se", "4e", 0.0563, 0.692, 0.1417], ["Se", "4e", 0.0667, 0.6058, 0.432], ["Se", "4e", 0.2303, 0.055, 0.693], ["Se", "4e", 0.4906, 0.6916, 0.872], ["Se", "4e", 0.4885, 0.6053, 0.157]], "relaxed_in": "r²SCAN+rVV10", "starting_structure": "a measured one from the Crystallography Open Database"}, "notes_on_the_results": {"notes": ["Band gap (B3LYP): 2.38 eV, direct, at a point near k = (0, 0, 0.45). r²SCAN+rVV10's own gap is 1.34 eV, and its least direct gap is 1.35 eV. Here k is in the reciprocal axes of the conventional cell."]}, "run_times": {"this_calculation": ["B3LYP single point with band energies (28 atoms, 12 k-points, bands at 11 k-points): 83 s on 32 vCPUs (AMD EPYC)."]}}